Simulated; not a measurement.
{"formula": "LiAgGa2Te4", "space_group": "I-4", "property": "relaxed structure and formation energy", "method": {"name": "r²SCAN+rVV10", "program": "dft"}, "notes": ["A learned potential took the relaxation's first steps, and DFT finished it. No distortion of lower symmetry was looked for, except any that an order of spins or orbitals brings, so the crystal may be unstable against one.", "The values with spin–orbit coupling rest on a further run, with no atom moved. All the others leave it out.", "The hull is built from a list of measured and predicted phases of these elements, in the same method. Most of those were relaxed by a learned potential and then loosely by DFT, which in a few left the potential's cell as it was.", "In our tests the cohesive energies of 22 transition metals missed by 0.4 eV per atom on average, and a compound carries its elements' errors in proportion.", "A label such as Ga1 counts that element's sites, in the structure's order.", "The formation energy is relative to bcc Li, fcc Ag, α-Ga and trigonal Te.", "Our list of phases has no other structure of this formula, so none was compared.", "r²SCAN+rVV10 puts Cu's and Ag's filled d levels too high, so such a compound's gap is typically 0.6 to 1.1 eV too narrow, and can close.", "With spin–orbit coupling a gap in r²SCAN+rVV10 is usually too narrow, so it needn't be nearer the real one than the gap without."], "values": {"formation_energy_eV_per_atom": -0.509, "energy_above_hull_meV_per_atom": 0, "cohesive_energy_eV_per_atom": 3.12, "band_gap_eV": 1.54, "gap_is_direct": true, "least_direct_gap_eV": 1.54, "density_g_per_cm3": 5.34, "volume_Å3_per_atom": 29.74, "magnetic_order": "none", "formation_energy_with_spin_orbit_eV_per_atom": -0.502, "band_gap_with_spin_orbit_eV": 1.33, "least_direct_gap_with_spin_orbit_eV": 1.33, "dimensions_of_bonding": 3, "is_polar": false, "nearest_neighbours_Å": {"Ga–Te": 2.62, "Li–Te": 2.72, "Ag–Te": 2.78}, "neighbours": {"Li": "4 Te at 2.72 Å [LiTe₄ tetrahedron, angles 107 to 115°]", "Ag": "4 Te at 2.78 Å [AgTe₄ tetrahedron, angles 107 to 114°]", "Ga1": "4 Te at 2.62 Å [GaTe₄ tetrahedron]", "Ga2": "4 Te at 2.63 Å [GaTe₄ tetrahedron]", "Te": "2 Ga at 2.62 and 2.63 Å, 1 Li at 2.72 Å and 1 Ag at 2.78 Å"}, "lowest_mixture_of_other_formulas": [{"formula": "AgGaTe2", "space_group": "I-42d", "share_of_atoms": 0.5, "formation_energy_eV_per_atom": -0.301, "structure_is_from": "the Materials Project"}, {"formula": "LiGaTe2", "space_group": "I-42d", "share_of_atoms": 0.5, "formation_energy_eV_per_atom": -0.716, "structure_is_from": "the Materials Project"}], "energy_above_that_mixture_meV_per_atom": 0}, "structure": {"cell": {"a": 6.329, "c": 11.882}, "sites": [["Li", "2a", 0, 0, 0], ["Ag", "2c", 0, 0.5, 0.25], ["Ga", "2b", 0, 0, 0.5], ["Ga", "2d", 0, 0.5, 0.75], ["Te", "8g", 0.2333, 0.2536, 0.6229]], "relaxed_in": "r²SCAN+rVV10", "before_relaxation": {"source": "a calculated one, made by putting other elements into a structure from the Materials Project or the Crystallography Open Database and relaxing it with the learned potential PET-OMat", "space_group": "I-4", "cell": {"a": 6.413, "c": 12.127}, "sites": [["Li", "2a", 0, 0, 0], ["Ag", "2c", 0, 0.5, 0.25], ["Ga", "2b", 0, 0, 0.5], ["Ga", "2d", 0, 0.5, 0.75], ["Te", "8g", 0.2343, 0.2531, 0.6229]]}}, "notes_on_the_results": {"notes": ["Through its 4 Te, Li shares corners with 4 Ag and 8 Ga. Through its 4 Te, Ag shares corners with 4 Li and 8 Ga. Through its 4 Te, each Ga shares corners with 4 Li, 4 Ag and 4 Ga (Ga–Te–Ga 112°).", "The relaxed crystal is itself among the listed phases, one from OQMD.", "No moments survive from a start with parallel spins.", "The band gap is direct, at Γ."], "on_the_method": {"known_error": "On compounds with a large volume per atom in our tests, it missed measured formation enthalpies by 0.06 eV per atom and volumes by 1.7% on average. Its competing phases and elements may have used any of our builds. Put on one zero, their energies agreed within 0.13 meV per atom in nine of ten, but about one magnetic run in fifty ended in another state."}}, "run_times": {"relaxation_and_ground_state": ["The learned potential PET-MAD, first guess at the structure, which DFT may not use (8 atoms): 16 s on 4 vCPUs (AMD EPYC).", "r²SCAN+rVV10 single point, 3 runs (8 atoms): from 5 s (32 k-points) to 11 s (200 k-points) on 4 vCPUs (AMD EPYC), summing to 24 s.", "r²SCAN+rVV10 relaxation (8 atoms, 36 k-points, 5 steps): 10 s on 4 vCPUs (AMD EPYC).", "r²SCAN+rVV10 single point with band energies, 2 runs (8 atoms, 36 k-points): 12 s (bands at 62 k-points) and 12 s (bands at 18 k-points) on 4 vCPUs (AMD EPYC).", "r²SCAN+rVV10+SOC single point with band energies, 2 runs (8 atoms, 32 k-points): 10 s (with a search for the band edges over many further k-points) and 12 s (bands at 8 k-points) on 16 vCPUs (AMD EPYC).", "Together these used 11 vCPU-minutes."]}}